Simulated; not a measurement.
{"formula": "LaAsP4", "space_group": "P2_1/m", "property": "band gap", "method": {"name": "HSE06, without phonons or spin–orbit coupling, but for the values that name the coupling", "program": "dft"}, "notes": ["Coordinates of k are in the reciprocal axes of the conventional cell."], "structure": {"cell": {"a": 5.132, "b": 9.862, "c": 5.597, "beta": 102.21}, "sites": [["La", "2e", 0.0085, 0.25, 0.1488], ["As", "2e", 0.7101, 0.25, 0.5921], ["P", "4f", 0.2975, 0.0265, 0.8989], ["P", "4f", 0.3803, 0.0841, 0.5507]], "relaxed_in": "r²SCAN", "starting_structure": "a calculated one, made by putting other elements into a structure from the Materials Project or the Crystallography Open Database and relaxing it with the learned potential PET-OMat"}, "values": {"band_gap_eV": 0.64, "gap_type": "indirect", "valence_top_at": "zone-boundary point k = (0.5, 0, 0)", "conduction_bottom_at": "zone-boundary point k = (0, 0, 0.5)", "least_direct_gap_eV": 1.42, "least_direct_gap_at": "Γ", "band_gap_with_spin_orbit_eV": 0.64}, "ground_state": {"method": "r²SCAN", "program": "dft", "energy_above_hull_meV_per_atom": 4, "band_gap_eV": 0.27, "magnetic_order": "none"}, "notes_on_the_results": {"notes": ["Spin–orbit coupling doesn't change the gap in r²SCAN on this structure, and so is taken not to change HSE06's."], "on_the_method": {"known_error": "In our tests on 27 semiconductors to which it gave under 1 eV, HSE06 missed the measured gap by 0.2 eV on average."}}, "run_times": {"this_property": ["HSE06 single point with band energies (12 atoms, 72 k-points, bands at 4 k-points): 37 s on 16 vCPUs (AMD EPYC).", "r²SCAN+SOC single point with band energies (12 atoms, 60 k-points, with a search for the band edges over many further k-points): 21 s on 16 vCPUs (AMD EPYC).", "Together these used 15 vCPU-minutes.", "Of these, the runs added for a study of the band edges with spin–orbit coupling (methods run: r²SCAN+SOC) used 5.6 vCPU-minutes.", "A calculation may also rest on runs that weren't added for it."]}}